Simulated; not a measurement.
{"formula": "C9H15GdO12", "space_group": "Cc", "property": "band gap and magnetic moments under pressure", "method": {"name": "r²SCAN+rVV10, from cells of slightly less and more volume with the shape and atoms relaxed, at 0 K", "program": "dft", "known_error": "In our tests of r²SCAN on nine mostly stiff crystals without moments, the gap's dE/d ln V was on average 1.0 eV from the measured one and its dE/dP 7 meV per GPa, though a soft crystal's error per GPa can be many times that, and those tests say nothing of a magnet's slopes."}, "notes": ["Its molecules, chains or layers are only weakly bound to one another, so the modulus, and any slope per GPa, is rough.", "The remaining notes are on the crystal's structure and ground state.", "The gap in r²SCAN+rVV10 is typically 20 to 30% too narrow, by our tests.", "r²SCAN+rVV10 can choose the wrong magnetic order, or give one to a crystal that really has none."], "caution": "The crystal's structure or ground state is in some doubt; see the notes after the results.", "structure": {"cell": {"a": 11.049, "b": 17.7, "c": 7.022, "beta": 117.61}, "sites": [["Gd", "4a", 0.0006, 0.1679, -0.0012], ["H", "4a", 0.03, 0.0618, 0.3619], ["H", "4a", 0.1278, 0.2261, 0.723], ["H", "4a", 0.1552, 0.138, 0.7609], ["H", "4a", 0.1966, 0.1352, 0.47], ["H", "4a", 0.2385, 0.4914, 0.2981], ["H", "4a", 0.2423, 0.2168, 0.4515], ["H", "4a", 0.2824, 0.2481, 0.0891], ["H", "4a", 0.3543, 0.3985, 0.0473], ["H", "4a", 0.3435, 0.2913, 0.7369], ["H", "4a", 0.3795, 0.1103, 0.856], ["H", "4a", 0.3751, 0.4137, 0.7296], ["H", "4a", 0.3865, 0.1315, 0.356], ["H", "4a", 0.4295, 0.2208, 0.1396], ["H", "4a", 0.4355, 0.4695, 0.1838], ["H", "4a", 0.4628, 0.2323, 0.8178], ["C", "4a", 0.0667, 0.4407, 0.5834], ["C", "4a", 0.0699, 0.4227, 0.0885], ["C", "4a", 0.1346, 0.4917, 0.1693], ["C", "4a", 0.1347, 0.3661, 0.6564], ["C", "4a", 0.1471, 0.3504, 0.1778], ["C", "4a", 0.2224, 0.0091, 0.1615], ["C", "4a", 0.3663, 0.0104, 0.3394], ["C", "4a", 0.4325, 0.0577, 0.9208], ["C", "4a", 0.4361, 0.0781, 0.4219], ["O", "4a", 0.0647, 0.3071, 0.5792], ["O", "4a", 0.1003, 0.2911, 0.0678], ["O", "4a", 0.1528, 0.1853, 0.8306], ["O", "4a", 0.1638, 0.0706, 0.0864], ["O", "4a", 0.1673, 0.0551, 0.5944], ["O", "4a", 0.1696, 0.1802, 0.3795], ["O", "4a", 0.2548, 0.3532, 0.354], ["O", "4a", 0.2605, 0.364, 0.7905], ["O", "4a", 0.3786, 0.253, 0.19], ["O", "4a", 0.3968, 0.2587, 0.6889], ["O", "4a", 0.4211, 0.4153, 0.1903], ["O", "4a", 0.4543, 0.4306, 0.7126]], "relaxed_in": "r²SCAN+rVV10", "starting_structure": "a measured one from the Crystallography Open Database"}, "values": {"gap_slope_with_pressure_meV_per_GPa": -81.1, "gap_slope_with_log_volume_eV": 2.9, "least_direct_gap_slope_with_log_volume_eV": 3.01, "log_moment_slope_with_log_volume": 0.0, "hydrostatic_bulk_modulus_GPa": 35.7}, "ground_state": {"method": "r²SCAN+rVV10", "program": "dft", "energy_above_hull_meV_per_atom": 69, "band_gap_eV": 3.42, "magnetic_order": "ferromagnetic", "kind_of_order_is_decided_in_this_method": false}, "notes_on_the_results": {"notes": ["With 2% less and more volume (steps of 0.02 in ln V), and the shape and atoms relaxed, in the same magnetic order, the pressure changes by +0.78 and −0.65 GPa, which is a bulk modulus of 35.7 GPa. Each 1% of volume changes a by 0.67%, b by 0.09% and c by 0.64%, and the angles too.", "The r²SCAN+rVV10 gap changes by −59 meV when squeezed and by +56 meV when stretched, so dE/d ln V is 2.90 eV and dE/dP is −81.1 meV per GPa.", "The least direct gap changes by −62 meV when squeezed and by +59 meV when stretched, so its dE/d ln V is 3.01 eV and its dE/dP is −84.3 meV per GPa.", "The integral of the spin density's size, which is 0.19 μB per atom, changes by 0.00% when squeezed and by 0.00% when stretched, so d ln m/d ln V is 0.00. The net moment doesn't change.", "The remaining notes are on the crystal's structure and ground state.", "The magnetic order is undecided, since the lowest states are too close to rank with confidence."]}, "run_times": {"this_property": ["r²SCAN+rVV10 relaxation in a fixed cell, 9 runs (74 atoms, 72 k-points, spin-polarised): from 2.1 min (4 steps) to 7.7 min (7 steps) on 16 vCPUs, summing to 39 min.", "r²SCAN+rVV10 single point with band energies, 3 runs (74 atoms, 72 k-points, spin-polarised): from 99 s (bands at 54 k-points) to 5.3 min (bands at 41 k-points) on 16 vCPUs, summing to 9.2 min.", "Together these used 13 vCPU-hours."]}}